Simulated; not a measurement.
{"formula": "LaY2MgCo", "space_group": "P4/mmm", "property": "optical response and colour of a metal", "method": {"name": "r²SCAN", "program": "dft", "known_error": "In our tests on 21 metals, its reflectance near 633 nm missed the measured one by 4 percentage points in the median, but by 19 to 28 in copper, TiN and AuAl₂, and in an earlier test by 38 in VN."}, "notes": ["The spectrum is that of independent particles, without local fields or spin–orbit coupling. The free electrons' damping isn't calculated, but taken as 0.1 eV. The transitions between bands are smeared by 0.1 eV, and their lifetimes, which would smooth peaks and dips, are left out.", "A reflectance is a flat surface's at normal incidence, and the colour is that of its mirror reflection in daylight. They and ε are means over polarisations. The film is free-standing and has that mean ε, and the sunlight is AM1.5G. The sphere is far smaller than the wavelength, and a value for a range is a mean over photon energy.", "These are the figures of the magnetic order that is given, and can change much with that order. The plasma energy and colour can be far off if the moments are false. r²SCAN misplaces the f levels of La, so the transitions from or to them are unreliable.", "The lowest plasmon is taken as the first energy at which ε₁ rises through zero with an ε₂ under 2, or under 5 if that zero is sharp. The strongest peak of energy loss can lie far higher. Over 8 eV ε₁ often grazes zero, so the plasmon can be many eV wide, and another zero could have counted. Its energy hasn't been tested against measurement.", "The remaining notes are on the crystal's structure and ground state.", "r²SCAN puts the magnetic metals Cr, Fe and Co too low in energy beside many of their compounds, so one that has been made can seem unstable, most of all where that element is among its competing phases."], "caution": "The crystal's structure or ground state is in some doubt; see the notes after the results.", "structure": {"cell": {"a": 5.344, "c": 5.165}, "sites": [["La", "1a", 0, 0, 0], ["Y", "2e", 0, 0.5, 0.5], ["Mg", "1c", 0.5, 0.5, 0], ["Co", "1b", 0, 0, 0.5]], "relaxed_in": "r²SCAN", "starting_structure": "a calculated one from the Alexandria database"}, "values": {"unscreened_plasma_energy_of_free_electrons_eV": 3.52, "least_unscreened_plasma_energy_over_polarisations_eV": 3.41, "polarisation_of_plasmon_and_onset": "none, as they are those of the mean ε", "lowest_plasmon_eV": 10.93, "interband_onset_eV": null, "reflectance_percent": {"450 nm": 51, "550 nm": 54, "633 nm": 58, "650 nm": 59}, "permittivity_at_633_nm": {"ε1": -5.4, "ε2": 14}, "interband_ε2": {"0.5 eV": 69, "0.75 eV": 56, "1 eV": 36, "1.25 eV": 23, "1.5 eV": 22, "2 eV": 14, "3 eV": 10, "5 eV": 4.5}, "plasmonic_quality_−ε1/ε2_at_633_nm": 0.38, "colour_CIELAB": {"L*": 79, "a*": 1, "b*": 4, "C*": 4}, "sunlight_absorbed_by_an_opaque_piece_percent": 38, "daylight_through_a_10_nm_film_percent": 31, "width_of_hyperbolic_range_eV": 0.0, "absorption_of_a_small_sphere_in_water_um2_per_um3": {"400 to 700 nm": 23, "700 to 1350 nm": 5.9}, "mean_interband_ε2_from_800_to_2500_nm": 39}, "ground_state": {"method": "r²SCAN", "program": "dft", "energy_above_hull_meV_per_atom": 114, "magnetic_order": "ferromagnetic", "kind_of_order_is_decided_in_this_method": false}, "notes_on_the_results": {"notes": ["The free electrons' plasma energy is 3.52 eV (3.4 across c and 3.7 along c). With the transitions between bands, the lowest plasmon lies at 10.93 eV, where the mean ε₁ rises through zero and ε₂, with the free electrons' part, is 0.42.", "The mean ε₂ of the transitions between bands is already over 1 at 0.3 eV, the lowest energy that is looked at, so no onset is given. A clear window, in which it stays under 1 just above the plasmon, is looked for only where the plasmon lies under 5 eV.", "At 633 nm, depending on the polarisation, it reflects 60% across c and 54% along c, a contrast of 6 points.", "The absorption of a small sphere of it in water has no strong, clear peak between 0.5 and 5 eV, but rises to 105 μm² per μm³ by 5 eV. The sphere's plasmon needs ε₁ near −3.5 and a small ε₂.", "The remaining notes are on the crystal's structure and ground state.", "The magnetic order is undecided, since the lowest states are too close to rank with confidence. DFT often gives a metal weak moments that the real one lacks, so this one's may not be real."]}, "run_times": {"this_property": ["r²SCAN single point with independent-particle optics (5 atoms, 588 k-points, 294-point k-mesh for the optics, 100 bands, k·p interpolation between the k-points, spin-polarised): 2.1 min on 4 vCPUs (Intel Xeon)."]}}